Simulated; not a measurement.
{"formula": "TiFe3Si2", "space_group": "P-3m1", "property": "spin–orbit splittings at the band edges", "method": {"name": "r²SCAN with spin–orbit coupling", "program": "dft", "known_error": "In our tests on 11 semiconductors with no atom heavier than tellurium, r²SCAN's split-off energies were typically 5% under the measured ones (in Carrier and Wei, arXiv:cond-mat/0403409), while its gaps are usually too narrow, and its spin splittings have had only one test against measurement (Sakano et al., arXiv:1205.3005)."}, "notes": ["The bands, and so the gap, were made self-consistent with spin–orbit coupling, with no atom moved.", "The crystal has an inversion, which with time reversal keeps every level twofold, so no band's spins are split.", "The remaining notes are on the crystal's structure and ground state.", "r²SCAN puts the magnetic metals Cr, Fe and Co too low in energy beside many of their compounds, so one that has been made can seem unstable, most of all where that element is among its competing phases.", "In an intermetallic compound, boride, carbide or silicide of a transition metal, the gap in r²SCAN can be too wide as well as too narrow."], "values": {"r²SCAN_gap_without_the_coupling_eV": 0.32, "r²SCAN_gap_with_the_coupling_eV": 0.31, "valence_top_at": "Γ", "conduction_bottom_at": "M", "valence_spin_splitting_meV": 0, "valence_spin_splitting_coefficient_α_eV_Å": 0, "conduction_spin_splitting_meV": 0, "conduction_spin_splitting_coefficient_α_eV_Å": 0}, "structure": {"cell": {"a": 3.945, "c": 9.678}, "sites": [["Ti", "2d", "1/3", "2/3", 0.1697], ["Fe", "2c", 0, 0, 0.2576], ["Fe", "2d", "1/3", "2/3", 0.4227], ["Fe", "2d", "1/3", "2/3", 0.9155], ["Si", "1a", 0, 0, 0], ["Si", "1b", 0, 0, 0.5], ["Si", "2d", "1/3", "2/3", 0.6653]], "relaxed_in": "r²SCAN", "starting_structure": "a guess, made by putting other elements into another crystal's structure, and relaxing or resizing it with learned potentials"}, "ground_state": {"method": "r²SCAN", "program": "dft", "energy_above_hull_meV_per_atom": 7, "magnetic_order": "none"}, "notes_on_the_results": {"notes": ["Without the coupling, the valence edge at Γ has three levels within 193 meV. With it, the second pair of levels there lies 185 meV lower than the first, and the third 212 meV lower. The closest fit to one threefold level has a split-off energy of 46 meV. That doesn't count as a value, since unrelated levels can fit so small an energy by chance.", "Without the coupling, the conduction edge isn't a threefold level that lies clear of the other bands, so it gets no split-off energy."]}, "run_times": {"this_property": ["r²SCAN+SOC single point with band energies (12 atoms, 144 k-points, with a search for the band edges over many further k-points): 15 s on 16 vCPUs (AMD EPYC)."]}}